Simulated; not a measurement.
{"formula": "BaCaSnCl6", "space_group": "P-31c", "property": "Mössbauer parameters", "of": {"nucleus": "119Sn"}, "method": {"name": "r²SCAN+rVV10", "program": "dft", "known_error": "In our tests its isomer shifts missed 27 measured ones by 0.12 mm/s on average, and its splittings were typically a quarter off, and too large for tin(II)."}, "notes": ["The parameters are for atoms at rest. Velocities are for the γ ray of 23.87 keV. The splitting has the sign of eQVzz, for the excited level's tabulated quadrupole moment Q of −132 mb (Stone, IAEA, INDC(NDS)-0833, 2021).", "The isomer shift is against CaSnO₃ or SnO₂, from the density at the nucleus by a straight line that is fitted to the measured shifts of 27 sites. How well it ranks similar crystals hasn't been tested.", "Spin–orbit coupling is left out, which can move the gradients at and beside Sn. In our tests it moved some heavy elements' by next to nothing, and Bi's in Bi₂Se₃ by over half.", "The remaining notes are on the crystal's structure and ground state.", "The gap of a halide in r²SCAN+rVV10 is typically 25 to 35% too narrow, by our tests.", "With spin–orbit coupling a gap in r²SCAN+rVV10 is usually too narrow, so it needn't be nearer the real one than the gap without."], "values": {"sites": {"Sn": {"isomer_shift_mm_per_s": 4.4, "quadrupole_splitting_mm_per_s": -0.13, "Vzz_1e21_V_per_m2": 1.52, "asymmetry": 0, "Vzz_axis": "along c"}}}, "structure": {"cell": {"a": 7.18, "c": 12.9}, "sites": [["Ba", "2b", 0, 0, 0], ["Ca", "2c", "1/3", "2/3", 0.25], ["Sn", "2d", "2/3", "1/3", 0.25], ["Cl", "12i", 0.0114, 0.3626, 0.1308]], "relaxed_in": "r²SCAN+rVV10", "starting_structure": "a calculated one from the Alexandria database"}, "ground_state": {"method": "r²SCAN+rVV10", "program": "dft", "energy_above_hull_meV_per_atom": 72, "magnetic_order": "none"}, "notes_on_the_results": {"notes": ["By Löwdin's projections, Sn's valence shell holds 1.95 s and 1.28 p electrons, of which the p orbital along the axis of Vzz holds 0.41 electrons, and the two across it 0.44 each on average. These counts move charge from anions to cations, so they compare only between sites with like neighbours, and to about 0.03 electron. In our tests an imbalance of under 0.2 electron followed the gradient poorly. In a few test crystals an s electron was worth about +3.6 mm/s of shift, and a p electron −0.4."]}, "run_times": {"this_property": ["r²SCAN+rVV10 single point with electric field gradients (18 atoms, 75 k-points): 9 s on 16 vCPUs (Intel Xeon).", "r²SCAN+rVV10 single point (18 atoms, 75 k-points): 11 s on 16 vCPUs (Intel Xeon).", "Together these used 5.3 vCPU-minutes."]}}